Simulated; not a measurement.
{"formula": "La2Co4GeSi3", "space_group": "P4mm", "property": "plasma frequency and Fermi velocity", "method": {"name": "r²SCAN", "program": "The DFT code and BoltzTraP2 26.3.1", "known_error": "In our tests on 28 metals, its plasma frequencies missed the measured ones by 13% in the median and were mostly too high, most of all in the magnets Fe and FeSn, at 1.7 and 2.6 times the measured."}, "notes": ["BoltzTraP2 interpolated the bands from 5194 irreducible k-points. The sums over the Fermi surface are at 300 K, without spin–orbit coupling, averaged over magnetic domains. The plasma frequency is Drude's, unscreened. All electrons are taken to have one mean free path λ, which isn't calculated. Correlations that make electrons heavier are left out.", "These are the figures of the magnetic order that is given, and can change much with that order.", "The remaining notes are on the crystal's structure and ground state.", "r²SCAN puts the magnetic metals Cr, Fe and Co too low in energy beside many of their compounds, so one that has been made can seem unstable, most of all where that element is among its competing phases.", "r²SCAN can give a metal moments that are too large, or that the real one lacks, and can choose the wrong order."], "caution": "The crystal's structure or ground state is in some doubt; see the notes after the results.", "structure": {"cell": {"a": 4.041, "c": 10.096}, "sites": [["La", "1a", 0, 0, 0], ["La", "1b", 0.5, 0.5, 0.4965], ["Co", "2c", 0.5, 0, 0.2481], ["Co", "2c", 0.5, 0, 0.7543], ["Ge", "1a", 0, 0, 0.6359], ["Si", "1a", 0, 0, 0.3529], ["Si", "1b", 0.5, 0.5, 0.1406], ["Si", "1b", 0.5, 0.5, 0.8595]], "relaxed_in": "r²SCAN", "starting_structure": "a guess, made by putting other elements into another crystal's structure, and relaxing or resizing it with learned potentials"}, "values": {"plasma_frequency_eV": 3.34, "rms_fermi_velocity_1e5_m_per_s": 3.43, "resistivity_times_mean_free_path_1e-16_ohm_m2": 16.6, "lowest_plasma_frequency_eV": 3.07, "highest_plasma_frequency_eV": 3.82, "resistivity_times_mean_free_path_along_best_axis_1e-16_ohm_m2": 13.6, "resistivity_times_mean_free_path_along_worst_axis_1e-16_ohm_m2": 18.7}, "ground_state": {"method": "r²SCAN", "program": "dft", "energy_above_hull_meV_per_atom": 2, "magnetic_order": "antiferromagnetic"}, "notes_on_the_results": {"notes": ["The plasma frequency is 3.07 eV in the ab plane and 3.82 along c, with a root mean square of 3.34. On their own k-mesh, these sums have 0.60 states per eV and atom at the Fermi level.", "The resistivity times λ is 18.7 × 10⁻¹⁶ Ω m² in the ab plane and 13.6 along c, with a harmonic mean of 16.6.", "The remaining notes are on the crystal's structure and ground state.", "In its magnetic order, a distortion strains the crystal by up to 1.2%, which is averaged out in the structure that is given."]}, "run_times": {"this_property": ["r²SCAN single point with band energies, 29 runs (20 atoms, 288 k-points, spin-polarised): from 69 s (bands at 50 k-points) to 3.9 min (bands at 320 k-points) on 16 vCPUs (AMD EPYC), summing to 91 min.", "BoltzTraP2, band interpolation and Boltzmann transport, 5 runs (20 atoms, 22 bands): from 4 s (50 irreducible k-points) to 23 s (1,932 irreducible k-points) on 4 vCPUs, summing to 46 s.", "BoltzTraP2, band interpolation and Boltzmann transport (20 atoms, 22 bands, 5,194 irreducible k-points): 2.0 min on 32 vCPUs (AMD EPYC).", "Together these used 25 vCPU-hours."]}}